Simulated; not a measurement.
{"material": "amorphous Zr₆₀Nb₄₀ oxide", "nominal_atomic_percent": {"Nb": 12.5, "O": 68.75, "Zr": 18.75}, "how_its_cells_were_made": "The learned potential PET-MAD-S 1.6 cooled 6 melts of about 96 atoms (starting temperature 3400 to 4200 K) at 74 to 92 K/ps, with its pressure corrected to DFT's, to 45% of their starting temperature, and then to 300 K in a few ps. VASP, in r²SCAN+rVV10 without spin, then relaxed each glass's atoms and volume at 0 K. Springs kept the hot anions from pairing. So fast a quench leaves more disorder than a real glass has, and the composition may really crystallise or unmix.", "cell": "Number 6 of 6. One cell's values scatter about the glass's.", "atoms_in_the_cell": {"Nb": 12, "O": 66, "Zr": 18}, "structure": {"method": "A learned potential's quench, last relaxed in r²SCAN+rVV10 by our DFT code.", "cubic_cell_side_angstrom": 10.634, "positions_angstrom": {"Nb": [[10.46, 0.77, 5.37], [0.55, 5.34, 6.27], [6.62, 9.46, 3.34], [4.39, 5.28, 8.59], [6.13, 9.48, 9.57], [5.44, 7.63, 6.24], [1.53, 10.29, 2.63], [8.86, 7.8, 5.89], [1.46, 5.95, 3.34], [4.57, 2.48, 6.91], [6.49, 5.75, 3.3], [6.64, 2.22, 9.97]], "O": [[9.53, 4.25, 6.38], [5.61, 0.38, 10.63], [10.24, 10.3, 9.17], [7.17, 3.84, 0.07], [5.83, 9.14, 7.71], [3.84, 8.46, 6.02], [1.75, 6.49, 5.12], [0.35, 7.75, 9.46], [9.37, 8.35, 4.21], [6.33, 0.48, 4.23], [4.99, 2.03, 8.81], [0.02, 9.46, 1.27], [5.64, 4.22, 7.3], [2.33, 8.64, 2.94], [4.77, 0.49, 6.53], [0.58, 1.29, 1.51], [10.3, 5.54, 4.41], [5.12, 6.33, 2.09], [2.69, 1.64, 6.92], [0.14, 2.41, 4.42], [7.83, 2.94, 8.48], [2.97, 6.42, 8.52], [8.24, 5.29, 2.4], [8.82, 7.02, 0.44], [0.88, 4.95, 8.12], [5.11, 2.73, 0.61], [4.91, 5.29, 10.33], [2.63, 6.13, 1.53], [4.3, 2.76, 4.95], [2.11, 1.81, 9.76], [8.25, 1.31, 0.07], [0.29, 6.97, 2.29], [5.07, 8.34, 10.53], [2.88, 2.65, 1.79], [8.46, 8.9, 7.34], [7.6, 6.47, 6.17], [1.03, 10.11, 5.98], [9.54, 3.23, 1.52], [5.69, 4.0, 2.82], [10.21, 7.04, 6.94], [0.12, 5.08, 0.19], [5.51, 6.64, 7.8], [2.43, 8.03, 0.03], [2.36, 0.83, 3.83], [5.02, 9.28, 2.55], [3.35, 3.81, 7.81], [8.03, 9.98, 2.18], [6.76, 8.86, 5.3], [0.03, 1.76, 7.15], [0.86, 4.13, 2.78], [8.74, 0.46, 5.91], [10.47, 2.73, 9.56], [8.4, 5.72, 8.84], [2.52, 4.28, 10.41], [2.69, 10.4, 1.0], [3.13, 4.74, 3.47], [1.65, 3.87, 5.81], [7.79, 8.92, 9.96], [7.43, 4.32, 4.65], [8.21, 2.11, 3.35], [2.7, 9.94, 8.67], [6.55, 2.2, 6.23], [7.24, 7.59, 2.99], [10.41, 10.63, 3.54], [5.44, 6.4, 4.79], [7.24, 0.53, 8.49]], "Zr": [[8.76, 4.98, 0.34], [7.74, 4.54, 7.18], [4.07, 4.47, 1.46], [2.31, 2.94, 4.03], [3.79, 7.94, 1.49], [9.23, 1.1, 1.86], [6.78, 0.06, 6.55], [9.08, 7.65, 9.0], [9.32, 8.1, 2.1], [9.38, 3.9, 3.56], [9.3, 1.31, 8.66], [2.91, 10.2, 6.78], [1.67, 6.2, 10.12], [1.45, 2.93, 8.1], [3.73, 1.38, 0.15], [0.96, 3.16, 0.69], [1.24, 9.59, 10.07], [6.34, 2.58, 4.23]]}}, "density": {"method": "The volume that VASP's r²SCAN+rVV10 gave after the learned potential's quench.", "known_error": "It was 4% from the measured density (root mean square) in 45 oxide glasses and dense films.", "g_per_cm3": 5.27}, "thermal_conductivity": {"method": "Calculated by the harmonic theory of Allen and Feldman, in r²SCAN+rVV10 without spin, by our plane-wave PAW DFT code. That relaxed the cell's atoms again at its volume, to 0.003 eV/Å, and found its force constants by perturbation theory, at 500 eV and Γ. They were interpolated to 4×4×4 wavevectors, with the long-ranged forces of the Born charges. A mode's diffusivity sums its couplings to the others by the heat flux, and we gave that sum's delta function a Gaussian's standard deviation of 1.2 meV, which is four spacings of the lower half of the modes. The modes have Bose–Einstein statistics, and the structure is frozen at every temperature. Anharmonicity, the long free paths of sound waves, any electrons' heat and a film's interfaces are left out.", "known_error": "It usually reads low, and it failed its check on films. For about 55 bulk oxide glasses at room temperature, it gave a median 0.8 of the measured value, and 0.65 to 1.1 for eight in ten. About a quarter of those were measured as diffusivities, which we multiplied by our own heat capacities. For 19 oxide and nitride films the median was 0.8 too, but that range was 0.5 to 1.6, and it predicted the changes between one laboratory's films no better than assuming none. In–Zn and In–Ga–Zn oxides read 0.45 to 0.75, and no oxide of Hf or Zr could be checked. Other temperatures are nearly unchecked, and the cold values can be much lower still, as Si₃N₄'s was at 100 K.", "at_300_k_w_per_m_k": 1.0, "along_x_y_and_z_at_300_k_w_per_m_k": [1.02, 1.05, 0.948], "by_temperature_w_per_m_k": {"100 K": 0.479, "150 K": 0.681, "200 K": 0.827, "250 K": 0.93, "300 K": 1.0, "400 K": 1.1, "500 K": 1.15, "600 K": 1.18}}, "dielectric_response": {"method": "Perturbation theory in r²SCAN+rVV10 by our DFT code, on a shifted 2×2×2 mesh, with the ions' part from the harmonic modes at Γ. One soft mode can dominate that part in a cell.", "known_error": "These weren't themselves checked against measurements. In 356 oxide cells both constants were a median 2% above those of a method in VASP, whose static constant erred by about 25% against measured oxides. That one was 1.6 to 1.8 times too high for five of nine films with much La or Zr, and only 0.4 to 0.6 of the four highest measured constants, those of Nb₂O₅, SrTa₂O₆, LaLuO₃ and a bismuth borate.", "electronic_dielectric_constant": 4.91, "static_dielectric_constant": 26.6, "mean_born_charges_e": {"Nb": 5.94, "O": -2.57, "Zr": 5.47}}, "run_times": ["r²SCAN+rVV10 relaxation, perturbation theory with a field and Allen–Feldman sums in our DFT code (96 atoms): 543 s on 16 vCPUs (AMD EPYC)."]}